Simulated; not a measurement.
{"formula": "K6AlTe4Cl", "space_group": "P6_3mc", "property": "relaxed structure and formation energy", "method": {"name": "r²SCAN+rVV10", "program": "dft"}, "notes": ["A learned potential took the relaxation's first steps, and DFT finished it. No distortion of lower symmetry was looked for, except any that an order of spins or orbitals brings, so the crystal may be unstable against one.", "The values with spin–orbit coupling rest on a further run, with no atom moved. All the others leave it out.", "The hull is built from a list of measured and predicted phases of these elements, in the same method. Most of those were relaxed by a learned potential and then loosely by DFT, which in a few left the potential's cell as it was.", "A label such as K1 counts that element's sites, in the structure's order.", "The formation energy is relative to bcc K, fcc Al, trigonal Te and Cl₂ molecules.", "Our list of phases has no other structure of this formula, so none was compared.", "The gap in r²SCAN+rVV10 is typically 20 to 30% too narrow, by our tests.", "With spin–orbit coupling a gap in r²SCAN+rVV10 is usually too narrow, so it needn't be nearer the real one than the gap without."], "values": {"formation_energy_eV_per_atom": -1.379, "energy_above_hull_meV_per_atom": 0, "cohesive_energy_eV_per_atom": 3.1, "band_gap_eV": 3.06, "gap_is_direct": true, "least_direct_gap_eV": 3.06, "density_g_per_cm3": 3.16, "volume_Å3_per_atom": 35.33, "magnetic_order": "none", "formation_energy_with_spin_orbit_eV_per_atom": -1.374, "band_gap_with_spin_orbit_eV": 2.88, "least_direct_gap_with_spin_orbit_eV": 2.88, "dimensions_of_bonding": 3, "is_polar": true, "nearest_neighbours_Å": {"Al–Te": 2.63, "K–Cl": 3.09, "K–Te": 3.48}, "neighbours": {"K1": "2 Cl at 3.09 and 3.17 Å and 4 Te (2 at 3.48, 1 at 3.63 and 1 at 3.99 Å)", "K2": "6 Te at 3.50 to 4.01 Å and 1 Al at 3.72 Å [KTe₆ octahedron, uneven bonds, angles 68 to 103°]", "Al": "4 Te (3 at 2.63 and 1 at 2.64 Å) [AlTe₄ tetrahedron]", "Te1": "1 Al at 2.64 Å and 9 K (3 at 3.57, 3 at 3.99 and 3 at 4.01 Å)", "Te2": "1 Al at 2.63 Å and 7 K (2 at 3.48, 2 at 3.50 and 3 at 3.63 Å)", "Cl": "6 K (3 at 3.09 and 3 at 3.17 Å)"}, "lowest_mixture_of_other_formulas": [{"formula": "K3AlTe3", "space_group": "Cmce", "share_of_atoms": 0.583, "formation_energy_eV_per_atom": -1.114, "structure_is_by_analogy": true}, {"formula": "K2Te", "space_group": "Fm-3m", "share_of_atoms": 0.25, "formation_energy_eV_per_atom": -1.205, "structure_is_from": "the Materials Project"}, {"formula": "KCl", "space_group": "Fm-3m", "share_of_atoms": 0.167, "formation_energy_eV_per_atom": -2.288, "structure_is_from": "the Materials Project"}], "energy_above_that_mixture_meV_per_atom": -47}, "structure": {"cell": {"a": 11.092, "c": 7.956}, "sites": [["K", "6c", 0.1257, 0.8743, 0], ["K", "6c", 0.4787, 0.5213, 0.2984], ["Al", "2b", "1/3", "2/3", 0.6863], ["Te", "2b", "1/3", "2/3", 0.0181], ["Te", "6c", 0.2032, 0.7968, 0.5843], ["Cl", "2a", 0, 0, 0.2573]], "relaxed_in": "r²SCAN+rVV10", "before_relaxation": {"source": "a guess, made by putting other elements into another crystal's structure, and relaxing or resizing it with learned potentials", "space_group": "P6_3mc", "cell": {"a": 11.129, "c": 8.097}, "sites": [["K", "6c", 0.125, 0.875, 0], ["K", "6c", 0.4769, 0.5231, 0.3072], ["Al", "2b", "1/3", "2/3", 0.7012], ["Te", "2b", "1/3", "2/3", 0.0272], ["Te", "6c", 0.2039, 0.7961, 0.5979], ["Cl", "2a", 0, 0, 0.2577]]}}, "notes_on_the_results": {"notes": ["The relaxed crystal is itself among the listed phases, one built by analogy with a form of K₆InTe₄Cl.", "No moments survive from a start with parallel spins.", "The band gap is direct, at Γ."], "on_the_method": {"known_error": "On compounds with a large volume per atom in our tests, it missed measured formation enthalpies by 0.06 eV per atom and volumes by 1.7% on average. Its competing phases and elements may have used any of our builds. Put on one zero, their energies agreed within 0.13 meV per atom in nine of ten, but about one magnetic run in fifty ended in another state."}}, "run_times": {"relaxation_and_ground_state": ["The learned potential PET-MAD, first guess at the structure, which DFT may not use (24 atoms): 16 s on 4 vCPUs (AMD EPYC).", "r²SCAN+rVV10 single point, 2 runs (24 atoms, 12 k-points): 23 s and 35 s (spin-polarised) on 4 vCPUs (Intel Xeon).", "r²SCAN+rVV10 relaxation, 2 runs (24 atoms): 16 s (12 k-points, 6 steps) and 24 s (80 k-points, 2 steps) on 16 vCPUs (Intel Xeon).", "r²SCAN+rVV10 single point with band energies, 2 runs (24 atoms, 12 k-points): 15 s (bands at 24 k-points) and 16 s (bands at 9 k-points) on 16 vCPUs.", "r²SCAN+rVV10+SOC single point with band energies, 2 runs (24 atoms, 12 k-points): 44 s (bands at 7 k-points) and 59 s (with a search for the band edges over many further k-points) on 16 vCPUs (Intel Xeon).", "Together these used 51 vCPU-minutes."]}}